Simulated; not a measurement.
{"formula": "ZrTi3N", "space_group": "Pm-3m", "property": "Raman spectrum", "method": {"name": "harmonic modes at Γ, from force constants by perturbation theory in r²SCAN", "program": "The DFT code, with our own scripts for the modes and their symmetries", "known_error": "In our tests on 8 metals, half of 23 measured Raman lines were met within 2.1%, but three were 13 to 15% off."}, "notes": ["The k-points can move a metal's low modes far: in our tests a denser mesh raised one by half in one metal, and made a large imaginary one real in another."], "values": {"lines_allowed_by_symmetry": 0, "strongest_line_cm-1": null, "strongest_line_percent_of_area": null, "strongest_line_efficiency_1e-9_per_cm_per_sr": 0, "total_efficiency_1e-9_per_cm_per_sr": 0, "lines": [], "optical_modes_by_where_symmetry_allows_them": {"infrared": "3T1u", "neither Raman nor infrared": "T2u"}}, "structure": {"cell": {"a": 4.239}, "sites": [["Zr", "1a", 0, 0, 0], ["Ti", "3c", 0, 0.5, 0.5], ["N", "1b", 0.5, 0.5, 0.5]], "relaxed_in": "r²SCAN", "starting_structure": "a calculated one from the Open Quantum Materials Database"}, "ground_state": {"method": "r²SCAN", "program": "dft", "energy_above_hull_meV_per_atom": 137, "magnetic_order": "none"}, "notes_on_the_results": {"notes": ["There is no first-order Raman line. Weaker scattering by pairs of phonons isn't calculated.", "A separate calculation of its harmonic spectrum, by frozen waves, found no imaginary mode at its own wavevectors."]}, "run_times": {"this_property": ["r²SCAN DFPT Γ-point phonons with their ground state (5 atoms, 1,372 k-points): 2.5 min on 16 vCPUs (Intel Xeon)."]}}